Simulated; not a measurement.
{"material": "amorphous Hf₀.₇Si₀.₃O₂ on GaN", "family": "amorphous insulators on GaN and silicon carbide", "design": {"channel": "GaN", "host": "Hf", "guest": "Si", "share": 0.3, "nitrogen": 0}, "what": "one cell of amorphous Hf₀.₇Si₀.₃O₂", "formula": "Hf24O68Si10", "method": "Quenched from the melt with the learned potential PET-MAD, which also gave the vibrations, and relaxed with its cell in r²SCAN (our DFT code). The gap with vibrations is from one snapshot, so its difference from the gap at rest is noisy. A gap is at Γ. It passes over one filled level for every 20 anions, and up to as many empty ones that are spread over fewer than ten atoms. The optical permittivity is from r²SCAN in VASP.", "check_against_measurements": {"summary": "Barriers for holes were compared with 18 photoemission values from three groups, mostly of simple oxides on GaN. A change of insulator within one group's values was 0.63 eV off, against 1.03 eV for predicting no change, but among the metal oxides alone it was hardly better than predicting no change. Barriers for electrons failed the same check (1.6 eV off, no better than no change), and oxynitrides, the interface's own dipole and the other properties are unchecked.", "properties": {"barrier for holes": {"bar": "missed, with an error in a change of 0.63 eV, where 0.5 was allowed and predicting no change gives 1.03", "least_change_taken_as_resolved": "0.65 eV"}}, "failed": {"barrier for electrons": "an error in a change of 1.63 eV, against a bar of 0.50 and 1.60 for predicting no change"}}, "caveats": ["The hybrid's gaps of these glasses can miss those of real films by about 2 eV either way. Silica's is 9.9 eV against a measured 8.9 (Afanas'ev and Stesmans, 2000), and MgO's barriers on GaN are 2.3 eV for holes and 0.1 for electrons, against a measured 1.2 and 2.8 (Supardan and colleagues, 2019)."], "caution": "Some of these results are doubtful; see the notes after them.", "quench_ps": 13.8, "partly_crystallised": false, "density_g_cm3": 6.826, "optical_permittivity_zz": 3.478, "gap_ev": {"r2scan": 4.997, "hse06": 6.118, "dielectric_dependent_pbe0": 7.244, "dielectric_dependent_pbe0_with_vibrations": 6.957}, "cations": {"Hf": {"anions_around": 6.292, "median_bond_angstrom": 2.109}, "Si": {"anions_around": 4.0, "median_bond_angstrom": 1.63}}, "largest_force_left_ev_angstrom": 0.043, "structure_from_learned_potential": {"lattice_angstrom": [[11.224, 0.0, 0.0], [0.0, 11.224, 0.0], [0.0, 0.0, 11.224]], "sites_fractional": [["O", 0.5688, 0.8815, 0.0771], ["Hf", 0.6053, 0.7959, 0.4791], ["Hf", 0.4551, 0.9655, 0.2153], ["O", 0.6964, 0.4597, 0.2262], ["Hf", 0.5086, 0.5173, 0.6009], ["O", 0.1344, 0.4157, 0.5485], ["O", 0.0866, 0.235, 0.1585], ["Hf", 0.6151, 0.2688, 0.2517], ["O", 0.1199, 0.8497, 0.2216], ["O", 0.2457, 0.7996, 0.6421], ["Hf", 0.1827, 0.9874, 0.3838], ["O", 0.5163, 0.1403, 0.1593], ["O", 0.9063, 0.2203, 0.0286], ["O", 0.597, 0.8869, 0.8247], ["O", 0.387, 0.9868, 0.7752], ["Hf", 0.5551, 0.5396, 0.1462], ["O", 0.4553, 0.8922, 0.5598], ["O", 0.1951, 0.5568, 0.326], ["Hf", 0.2578, 0.7164, 0.2333], ["O", 0.4027, 0.6, 0.2295], ["O", 0.1196, 0.1794, 0.9345], ["Hf", 0.0791, 0.8602, 0.0018], ["O", 0.1821, 0.7075, 0.0546], ["O", 0.0023, 0.9104, 0.4001], ["O", 0.649, 0.6264, 0.5534], ["O", 0.6049, 0.6588, 0.003], ["O", 0.3772, 0.4483, 0.4895], ["O", 0.8612, 0.5357, 0.451], ["O", 0.0466, 0.928, 0.6452], ["O", 0.3611, 0.4848, 0.7081], ["Hf", 0.4083, 0.4177, 0.8814], ["Si", 0.3432, 0.7951, 0.5351], ["Si", 0.6614, 0.7701, 0.081], ["O", 0.8439, 0.0724, 0.4971], ["O", 0.6858, 0.9045, 0.5968], ["O", 0.3092, 0.0372, 0.2829], ["O", 0.5936, 0.372, 0.5499], ["Si", 0.9989, 0.8119, 0.2938], ["O", 0.6676, 0.6933, 0.2082], ["Hf", 0.4473, 0.8915, 0.9269], ["O", 0.481, 0.3868, 0.2295], ["O", 0.2532, 0.019, 0.5343], ["O", 0.3134, 0.5285, 0.9763], ["O", 0.4003, 0.2344, 0.5881], ["O", 0.362, 0.8281, 0.1564], ["Si", 0.8696, 0.3452, 0.7249], ["Hf", 0.2738, 0.3523, 0.6263], ["O", 0.0166, 0.6316, 0.5993], ["O", 0.5609, 0.473, 0.7729], ["Hf", 0.7495, 0.1667, 0.9315], ["Hf", 0.3381, 0.4472, 0.3235], ["O", 0.3648, 0.7423, 0.9049], ["Hf", 0.7879, 0.8434, 0.8408], ["Si", 0.5388, 0.2379, 0.5416], ["O", 0.8854, 0.7904, 0.2133], ["Hf", 0.9001, 0.2236, 0.4371], ["O", 0.1605, 0.172, 0.7025], ["O", 0.1594, 0.6473, 0.8299], ["Si", 0.1221, 0.2569, 0.8147], ["Si", 0.1146, 0.2595, 0.2971], ["O", 0.8274, 0.4847, 0.7287], ["O", 0.7951, 0.26, 0.3016], ["O", 0.1708, 0.9091, 0.865], ["O", 0.2732, 0.8098, 0.4043], ["Si", 0.2549, 0.6533, 0.9355], ["Hf", 0.0707, 0.7558, 0.7202], ["O", 0.0186, 0.3545, 0.3518], ["O", 0.9687, 0.7966, 0.8818], ["Hf", 0.8216, 0.6255, 0.6132], ["O", 0.5774, 0.1141, 0.9261], ["Hf", 0.8405, 0.3765, 0.1314], ["Hf", 0.8813, 0.9106, 0.5397], ["O", 0.0712, 0.1422, 0.3748], ["Hf", 0.8282, 0.6306, 0.293], ["Hf", 0.5465, 0.9903, 0.6833], ["Hf", 0.6888, 0.5329, 0.8808], ["O", 0.5553, 0.8855, 0.3376], ["O", 0.2344, 0.347, 0.8109], ["O", 0.0115, 0.6833, 0.3557], ["O", 0.4368, 0.6836, 0.5206], ["Hf", 0.2107, 0.9972, 0.7026], ["O", 0.6968, 0.2609, 0.0867], ["O", 0.2493, 0.2969, 0.3138], ["Si", 0.035, 0.1569, 0.0483], ["O", 0.8789, 0.7896, 0.6789], ["O", 0.0265, 0.016, 0.0682], ["O", 0.8105, 0.4656, 0.9875], ["O", 0.6028, 0.1452, 0.6328], ["Hf", 0.0466, 0.5233, 0.442], ["O", 0.5513, 0.4501, 0.9939], ["O", 0.9225, 0.5184, 0.2027], ["O", 0.7938, 0.7706, 0.4479], ["O", 0.767, 0.2798, 0.8024], ["O", 0.5572, 0.1968, 0.4036], ["O", 0.402, 0.263, 0.9697], ["O", 0.881, 0.3066, 0.5875], ["Si", 0.4697, 0.1482, 0.0174], ["O", 0.7785, 0.8095, 0.0127], ["O", 0.997, 0.3235, 0.7915], ["O", 0.7273, 0.6763, 0.7853], ["O", 0.3854, 0.0285, 0.027], ["O", 0.8092, 0.0199, 0.856]]}, "structure_after_r2scan": {"lattice_angstrom": [[10.938, 0.084, -0.36], [0.084, 11.584, 0.123], [-0.36, 0.123, 10.866]], "sites_fractional": [["O", 0.5406, 0.8647, 0.0769], ["Hf", 0.6005, 0.8051, 0.4895], ["Hf", 0.4375, 0.9674, 0.2073], ["O", 0.6754, 0.4618, 0.2305], ["Hf", 0.5003, 0.5252, 0.5809], ["O", 0.0859, 0.3775, 0.4989], ["O", 0.1551, 0.2167, 0.127], ["Hf", 0.6096, 0.2716, 0.2469], ["O", 0.0908, 0.8381, 0.2285], ["O", 0.2506, 0.8184, 0.6603], ["Hf", 0.1726, 0.9783, 0.3718], ["O", 0.5211, 0.1358, 0.1525], ["O", 0.9284, 0.2169, 0.0335], ["O", 0.5934, 0.8808, 0.8341], ["O", 0.3905, 0.0081, 0.7674], ["Hf", 0.5343, 0.5397, 0.1263], ["O", 0.4604, 0.9059, 0.5714], ["O", 0.1776, 0.524, 0.2551], ["Hf", 0.2459, 0.7028, 0.2544], ["O", 0.3984, 0.6029, 0.2394], ["O", 0.1188, 0.1605, 0.8961], ["Hf", 0.1272, 0.8675, 0.0337], ["O", 0.1885, 0.6855, 0.0709], ["O", 0.0004, 0.8854, 0.4246], ["O", 0.6396, 0.6165, 0.4855], ["O", 0.6174, 0.6522, 0.9985], ["O", 0.3447, 0.4743, 0.4688], ["O", 0.886, 0.5508, 0.4722], ["O", 0.0455, 0.9482, 0.6728], ["O", 0.3537, 0.477, 0.6881], ["Hf", 0.4138, 0.4161, 0.8639], ["Si", 0.3459, 0.8128, 0.5542], ["Si", 0.6475, 0.7646, 0.0865], ["O", 0.8783, 0.0859, 0.4989], ["O", 0.6909, 0.9304, 0.5975], ["O", 0.3016, 0.0439, 0.283], ["O", 0.5735, 0.3784, 0.5278], ["Si", 0.997, 0.7807, 0.3262], ["O", 0.6331, 0.6894, 0.2149], ["Hf", 0.4241, 0.8867, 0.9142], ["O", 0.4657, 0.3808, 0.1982], ["O", 0.2381, 0.0174, 0.5315], ["O", 0.3394, 0.5164, 0.9914], ["O", 0.3856, 0.2472, 0.5708], ["O", 0.3084, 0.849, 0.1544], ["Si", 0.8544, 0.3526, 0.7203], ["Hf", 0.2545, 0.3568, 0.5944], ["O", 0.0226, 0.6528, 0.6431], ["O", 0.5619, 0.492, 0.7571], ["Hf", 0.7597, 0.1677, 0.9337], ["Hf", 0.3299, 0.4365, 0.2956], ["O", 0.3807, 0.7242, 0.9318], ["Hf", 0.7974, 0.8459, 0.8672], ["Si", 0.5287, 0.2451, 0.533], ["O", 0.8694, 0.7357, 0.2746], ["Hf", 0.9251, 0.2359, 0.4446], ["O", 0.1472, 0.1914, 0.6669], ["O", 0.1718, 0.6417, 0.8415], ["Si", 0.1177, 0.262, 0.7909], ["Si", 0.1315, 0.2385, 0.2695], ["O", 0.8165, 0.4884, 0.7261], ["O", 0.7928, 0.2729, 0.3172], ["O", 0.2142, 0.9021, 0.8797], ["O", 0.2808, 0.8176, 0.4121], ["Si", 0.2679, 0.6399, 0.9566], ["Hf", 0.0845, 0.7752, 0.7525], ["O", 0.0163, 0.3321, 0.2694], ["O", 0.9922, 0.8122, 0.9199], ["Hf", 0.8465, 0.6451, 0.6302], ["O", 0.5861, 0.1092, 0.9167], ["Hf", 0.8515, 0.3659, 0.1459], ["Hf", 0.8811, 0.9264, 0.5602], ["O", 0.072, 0.1339, 0.3482], ["Hf", 0.7642, 0.6043, 0.334], ["Hf", 0.5608, 0.0061, 0.6992], ["Hf", 0.7014, 0.5333, 0.8793], ["O", 0.5471, 0.8859, 0.3379], ["O", 0.2304, 0.3493, 0.7932], ["O", 0.0894, 0.674, 0.3757], ["O", 0.4419, 0.7016, 0.5538], ["Hf", 0.208, 0.0199, 0.704], ["O", 0.7093, 0.2562, 0.0899], ["O", 0.2517, 0.2893, 0.3363], ["Si", 0.0615, 0.1518, 0.031], ["O", 0.8886, 0.8113, 0.7078], ["O", 0.0553, 0.019, 0.0696], ["O", 0.828, 0.4619, 0.9983], ["O", 0.5967, 0.162, 0.6378], ["Hf", 0.0341, 0.5027, 0.3723], ["O", 0.5671, 0.4444, 0.9791], ["O", 0.8964, 0.5124, 0.2446], ["O", 0.7902, 0.7723, 0.4899], ["O", 0.7605, 0.2872, 0.8071], ["O", 0.5461, 0.1982, 0.3953], ["O", 0.4126, 0.2588, 0.945], ["O", 0.8543, 0.309, 0.5828], ["Si", 0.4746, 0.1429, 0.0029], ["O", 0.7724, 0.8174, 0.045], ["O", 0.9911, 0.332, 0.7865], ["O", 0.7447, 0.6831, 0.7939], ["O", 0.3849, 0.0308, 0.0153], ["O", 0.806, 0.0201, 0.8575]]}, "notes_on_the_results": {"known_limit": "Against 12 measured cases on GaN and SiC, ten of this method's conduction edges were within about 0.8 eV, as often high as low. MgO's was about 3 eV too low, and that of an oxide of Al and Ti 1.5 eV too high. So a change in the barrier for electrons between insulators was no better than predicting none. "}, "run_times": ["r²SCAN and HSE06 on the channel's crystal in our DFT code (4 atoms): 11 s on 16 vCPUs (Intel Xeon).", "melt, quench and vibrations of the glass with PET-MAD, 6 runs (102 atoms): 1,969 to 2,621 s each on 4 vCPUs (AMD EPYC).", "r²SCAN relaxation of the glass in our DFT code, 6 runs (102 atoms): 174 to 953 s each on 16 vCPUs (AMD EPYC, Intel Xeon).", "levels of the glass in our DFT code, once with HSE06 and twice with dielectric-dependent PBE0, 6 runs (102 atoms): 341 to 704 s each on 16 vCPUs (AMD EPYC, Intel Xeon).", "melt and quench of the insulator on the channel with PET-MAD, 10 runs (288 atoms): 689 to 1,713 s each on 16 vCPUs (AMD EPYC, Intel Xeon).", "r²SCAN relaxation of the stack in our DFT code, 10 runs (378 atoms): 384 to 1,219 s each on 16 vCPUs (AMD EPYC, Intel Xeon)."]}